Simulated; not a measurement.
{"formula": "Cu2CdGeTe2Se2", "space_group": "C2", "property": "point defect", "of": {"defect": "Sb on Ge's site"}, "method": {"name": "r²SCAN+rVV10 supercell at one k-point, searched from several starting structures in PBEsol, corrected for its size, and set against HSE06's band edges", "program": "VASP 6.6.1, with our DFT code for the band edges and the permittivity, and pydefect 0.10.1 for the correction"}, "notes": ["Charges from +1 to −1 were calculated, in a supercell of 48 atoms whose images lie 11.0 Å apart. There, at one mean-value k-point, away from Γ, VASP relaxed eleven defect structures with PBEsol, and then, with r²SCAN+rVV10, the best at each charge that the defect held. A relaxation stops, often at its first step in the second functional, once it is predicted to gain under 4 meV more in the first or 8 meV in the second, and that gain is counted. One that runs out of steps may have up to 50 meV left. The size correction (after Kumagai and Oba) uses a static permittivity of 12.5 to 13.6 by axis, from our DFT code's perturbation theory with r²SCAN. That functional gives this crystal a direct gap of only 0.20 eV, so the permittivity is a rough one, from a coarse k-mesh that avoids the points of high symmetry.", "Only the nearest neighbours are listed, so longer bonds may be left out.", "The remaining notes are on the crystal's structure and ground state.", "The ground state's two gaps alone don't show whether spin–orbit coupling has inverted the bands.", "r²SCAN+rVV10 puts Cu's and Ag's filled d levels too high, so such a compound's gap is typically 0.6 to 1.1 eV too narrow, and can close."], "values": {"host_band_gap_eV": 0.79, "stable_charges": [1, 0], "transition_levels": [{"charges": "+1/0", "above_valence_band_eV": 0.5, "below_conduction_band_eV": 0.28}], "formation_energy_with_fermi_level_at_valence_band_top_eV": {"+1": 0.61, "0": 1.11, "-1": 1.91}, "formation_energy_with_fermi_level_in_mid_gap_eV": 1.0, "growth_for_these_energies": {"favours_the_defect": "most", "chemical_potentials_from_elements_at_0_K_eV": {"Sb": -0.12, "Ge": 0.0}, "in_equilibrium_with": ["the phases into which the crystal would decompose, in its place", "elemental Ge", "solid GeTe from Alexandria", "solid GeSbTe₃ (structure by analogy)"]}, "unpaired_electrons": {"+1": 0, "0": 1}, "capture_of_a_carrier": {"charge_before": 0, "captures": "hole", "zero_phonon_line_eV": 0.5, "relaxation_energy_eV": 0.13, "mean_phonon_energy_meV": 12, "huang_rhys_factor": 11.0, "classical_barrier_to_nonradiative_capture_eV": 0.25, "emission_peak_if_radiative_eV": 0.37, "emission_width_at_300_K_eV": 0.2}}, "structure": {"cell": {"a": 12.835, "b": 5.953, "c": 5.943, "beta": 116.65}, "sites": [["Cu", "4c", 0.2498, 0, 0.2764], ["Cd", "2a", 0, 0.4912, 0], ["Ge", "2b", 0, 0.0285, 0.5], ["Te", "4c", 0.1401, 0.7749, 0.8708], ["Se", "4c", 0.1336, 0.2421, 0.3976]], "relaxed_in": "r²SCAN+rVV10", "starting_structure": "a calculated one from the Open Quantum Materials Database"}, "ground_state": {"method": "r²SCAN+rVV10", "program": "our DFT code", "energy_above_hull_meV_per_atom": 21, "magnetic_order": "none"}, "notes_on_the_results": {"notes": ["Aligned by the mean electrostatic potential, HSE06's valence-band top lies 0.45 eV below r²SCAN+rVV10's, and its conduction-band bottom 0.15 eV above r²SCAN+rVV10's, whose gap is 0.19 eV with the supercell's settings. These values leave out spin–orbit coupling, which narrows the ground state's gap by 0.07 eV. Unless it is said below, a deep level stays put while those edges move, so its depth changes by that edge's shift.", "No negative state was found to be stable in the gap (though the crossing (0/−1) lies only 0.02 eV inside the conduction band).", "At a charge of +1, it has 2 Se at 2.62 Å and 2 Te at 2.81 Å, where Ge had 2 Se at 2.42 Å and 2 Te at 2.61 Å. At a charge of 0, with one unpaired electron and 39% of the atoms' spin on two Se, it has 2 Se at 2.71 Å and 2 Te at 2.86 Å, where Ge had 2 Se at 2.42 Å and 2 Te at 2.61 Å, and lies 0.3 Å off the site.", "These energies put the crystal 21 meV per atom above its competing phases of other formulas, which is within the functional's error, so it is taken as level with them, which narrows the chemical potentials' range or fixes them.", "At a charge of 0 the defect can capture a hole from the valence-band top, which frees 0.50 eV. The atoms then move, by 4.9 amu^½ Å in mass-weighted distance, and give 0.13 eV to phonons, so the emission peaks at 0.37 eV. By the forces that set off that motion, the phonons' mean energy is 12 meV, and so the Huang–Rhys factor is 11. That makes the band 0.10 eV wide at half its height in the cold, and 0.20 eV at 300 K. The two states' parabolas cross 0.25 eV up, which is the classical barrier to capture without light. Any error in HSE06's gap passes into these energies. Stiff modes rule the phonons' mean energy, so the Huang–Rhys factor is a lower bound. In our tests in GaN, this method's emission peaks were 0.15 to 0.9 eV too low."], "on_the_method": {"known_error": "Twenty donors' levels were 0.15 eV from measured ones on average, but the seven deeper than 0.1 eV were 0.4 off and the worst 1.4; formation energies were 0.5 eV off for Schottky and Frenkel pairs, nearly all in halides, and a like calculation of neutral oxygen vacancies was 0.8 eV off."}}, "run_times": {"this_property": ["Our DFT code, r²SCAN single point, 2 runs (8 atoms): 12 s (48 k-points) and 20 s (200 k-points) on 4 vCPUs (AMD EPYC).", "Our DFT code, r²SCAN single point with band energies (8 atoms, 135 k-points, bands at 179 k-points): 12 s on 16 vCPUs (Intel Xeon).", "Our DFT code, r²SCAN single point with band energies (8 atoms, 135 k-points, bands at 5 k-points): 14 s on 4 vCPUs (AMD EPYC).", "Our DFT code, HSE06 single point with band energies, 2 runs (8 atoms, 75 k-points): 2.1 min (bands at 1 k-point) and 2.5 min (bands at 5 k-points) on 16 vCPUs (AMD EPYC).", "Our DFT code, HSE06 single point (8 atoms, 75 k-points): 99 s on 16 vCPUs (AMD EPYC).", "Our DFT code, r²SCAN single point with band energies (8 atoms, 5×5×5 k-mesh, bands at 4 k-points): 20 s on 4 vCPUs (AMD EPYC).", "Our DFT code, r²SCAN DFPT permittivity and Born charges with their ground state (8 atoms, 42 k-points): 3.2 min on 16 vCPUs (AMD EPYC).", "Our DFT code, r²SCAN DFPT Γ-point phonons with their ground state (8 atoms, 42 k-points): 15 min on 16 vCPUs (AMD EPYC).", "pydefect, finite-size charge corrections, 12 runs: 2 to 3 s each on 4 vCPUs (AMD EPYC), summing to 25 s.", "Its runs, timed or not, include those on the perfect crystal, and any on an element, but not those behind its hull of competing phases."]}}